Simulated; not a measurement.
{"formula": "SrCrO4", "space_group": "P2_1/c", "property": "a calculation that gave no result", "of": {"calculation": "band gap's change with temperature"}, "method": {"name": "the non-adiabatic theory of Allen, Heine and Cardona, with r²SCAN's electrons and harmonic phonons from displaced atoms in a supercell", "program": "VASP 6.6.1, and our DFT code for the ground state and the response to a field"}, "notes": ["The remaining notes are on the crystal's structure and ground state.", "In a chromate or an alkali metal's vanadate, the gap in r²SCAN can be too wide, as four were by 15 to 23% in our tests."], "structure": {"cell": {"a": 6.734, "b": 7.392, "c": 8.595, "beta": 126.57}, "sites": [["Sr", "4e", 0.1709, 0.1578, 0.2731], ["Cr", "4e", 0.3119, 0.6652, 0.1971], ["O", "4e", 0.1199, 0.6618, 0.6197], ["O", "4e", 0.2003, 0.5046, 0.2568], ["O", "4e", 0.33, 0.6019, 0.0238], ["O", "4e", 0.4071, 0.2202, 0.1217]], "relaxed_in": "r²SCAN", "starting_structure": "a measured one from the Crystallography Open Database"}, "ground_state": {"method": "r²SCAN", "program": "our DFT code", "energy_above_hull_meV_per_atom": 0, "magnetic_order": "none"}, "notes_on_the_results": {"notes": ["In VASP's runs for the vibrations, its electrons didn't reach self-consistency within our tolerance and number of steps."]}, "run_times": {"this_calculation": ["Our DFT code, r²SCAN single point (24 atoms, 36 k-points): 16 s on 4 vCPUs (Intel Xeon 6975P-C).", "Our DFT code, r²SCAN single point, 7 runs (24 atoms, 126 k-points): 9 to 16 s each on 16 vCPUs, summing to 82 s.", "Our DFT code, r²SCAN DFPT permittivity and Born charges with their ground state (24 atoms, 36 k-points, further k-points of its own for the field's response): 33 s on 16 vCPUs (Intel Xeon).", "The learned potential PET-OMAD, relaxation, and quasi-harmonic phonons in supercells (24-atom unit cell): 3.4 min on 16 vCPUs (AMD EPYC).", "Our DFT code, r²SCAN single point with band energies, 7 runs (24 atoms, 36 k-points): from 7 s (bands at 53 k-points) to 13 s (bands at 59 k-points) on 16 vCPUs (AMD EPYC), summing to 64 s.", "The learned potential PET-MAD, relaxation, and quasi-harmonic phonons in supercells (24-atom unit cell): 6.0 min on 16 vCPUs (AMD EPYC)."]}}